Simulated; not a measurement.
{"formula": "FeBrCl2", "space_group": "Imma", "property": "effective masses", "method": {"name": "r²SCAN+U+rVV10 without spin–orbit coupling or phonons, as the bare bands' conductivity masses, averaged over each edge's carriers at 300 K", "program": "The DFT code and BoltzTraP2 26.3.1"}, "notes": ["A carrier's mass is the harmonic mean over directions.", "The distance to the next band is the least at one k-point, among the states within 0.1 eV of the edge.", "The masses are averaged over magnetic domains.", "The moments are held in their order, which a real crystal may have lost at 300 K. Another order, even of nearly the same energy, can halve or double a heavy mass.", "These masses can depend strongly on the U, and with the same U two codes differed by a quarter in one of our tests. Real carriers in such a crystal may hop as small polarons, which are left out.", "The remaining notes are on the crystal's structure and ground state.", "In our tests on five chlorides and bromides, the gap in r²SCAN with a U was up to 1.5 eV too narrow.", "r²SCAN+U+rVV10 can choose the wrong magnetic order, or give one to a crystal that really has none."], "caution": "Some of these results are doubtful; see the notes after them.", "values": {"electron_mass_mₑ": 7.8, "electron_masses_by_direction_mₑ": {"along a": 4.9, "along c": 6.8, "along b": 29}, "electron_density_of_states_mass_mₑ": 6.6, "effective_density_of_conduction_states_at_300_K_per_cm3": 4.2e+20, "distance_to_the_next_conduction_band_of_its_spin_eV": 0.18, "hole_mass_mₑ": 1.2, "hole_masses_by_direction_mₑ": {"along a": 0.48, "along c": 3.0, "along b": 35}, "hole_density_of_states_mass_mₑ": 2.8, "effective_density_of_valence_states_at_300_K_per_cm3": 1.2e+20, "distance_to_the_next_valence_band_of_its_spin_eV": 0.75}, "structure": {"cell": {"a": 6.686, "b": 10.129, "c": 6.138}, "sites": [["Fe", "4e", 0, 0.25, 0.1548], ["Br", "4e", 0, 0.25, 0.7804], ["Cl", "8g", 0.25, 0.0935, 0.25]], "relaxed_in": "r²SCAN+U+rVV10 (U = 2.5 eV on Fe)", "starting_structure": "a calculated one from the Alexandria database"}, "ground_state": {"method": "r²SCAN+U+rVV10", "program": "dft", "energy_above_hull_meV_per_atom": 67, "magnetic_order": "antiferromagnetic"}, "notes_on_the_results": {"notes": ["The gap of these bands, 1.01 eV, is well under HSE06's, 1.76, but HSE06 can overstate the gaps of such compounds, so either may be the nearer.", "The magnetic cell is twice as large as the crystal's primitive cell. That folds the bands, so the next band can be the same one, brought from another wavevector.", "The remaining notes are on the crystal's structure and ground state.", "The crystal's relaxation moved far from the starting structure.", "The crystal's relaxation began in space group C2/c with 8 atoms in the primitive cell, and ended within 0.03 Å of the higher symmetry of space group Imma.", "In its magnetic order, a distortion strains the crystal by up to 0.3%, which is averaged out in the structure that is given."], "on_the_method": {"known_error": "We have no test on magnets or on bands as narrow as its electrons', whose masses depend strongly on the functional and the U, and whose real carriers often hop as small polarons."}}, "run_times": {"this_property": ["r²SCAN+U+rVV10 single point with band energies, 5 runs (16 atoms, 108 k-points, spin-polarised): from 15 s (bands at 64 k-points) to 44 s (bands at 320 k-points) on 16 vCPUs (AMD EPYC), summing to 2.8 min.", "BoltzTraP2, band interpolation and Boltzmann transport (16 atoms, 14 bands, 580 irreducible k-points): 13 s on 4 vCPUs (AMD EPYC).", "Together these used 45 vCPU-minutes."]}}